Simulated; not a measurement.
{"formula": "Li2Mn3AlO8", "space_group": "C2/m", "property": "effective masses", "method": {"name": "r²SCAN+U without spin–orbit coupling or phonons, as the bare bands' conductivity masses, averaged over each edge's carriers at 300 K", "program": "The DFT code and BoltzTraP2 26.3.1", "known_error": "We have no test on magnets, whose masses depend strongly on the functional and the U."}, "notes": ["A carrier's mass is the harmonic mean over directions.", "The distance to the next band is the least at one k-point, among the states within 0.1 eV of the edge.", "The moments are held in their order, which a real crystal may have lost at 300 K. Another order, even of nearly the same energy, can halve or double a heavy mass.", "Values are capped at 50 mₑ. A heavier mass is only rough, and the interpolation's noise can make it far too light.", "These masses can depend strongly on the U, and with the same U two codes differed by a quarter in one of our tests. Real carriers in such a crystal may hop as small polarons, which are left out.", "The remaining notes are on the crystal's structure and ground state.", "In our tests on oxides, the gap in r²SCAN with a U missed measured ones by 0.5 eV on average, and was about as often too wide as too narrow.", "r²SCAN+U can choose the wrong magnetic order, or give one to a crystal that really has none.", "With a U, an order of the d orbitals can distort a crystal far more than it really does."], "caution": "Some of these results are doubtful; see the notes after them.", "structure": {"cell": {"a": 9.892, "b": 5.705, "c": 5.7, "beta": 122.37}, "sites": [["Li", "4i", 0.3875, 0, 0.1317], ["Mn", "2a", 0, 0, 0], ["Mn", "4f", 0.25, 0.25, 0.5], ["Al", "2c", 0, 0, 0.5], ["O", "4i", 0.231, 0, 0.7083], ["O", "4i", 0.2599, 0, 0.2919], ["O", "8j", 0.0214, 0.2232, 0.2736]], "relaxed_in": "r²SCAN+U (U = 1.7 eV on Mn)", "starting_structure": "a calculated one, made by putting other elements into a structure from the Materials Project or the Crystallography Open Database and relaxing it with the learned potential PET-OMat"}, "values": {"electron_mass_mₑ": 2.1, "electron_masses_by_direction_mₑ": {"at 24° from the normal to the ab plane": 1.7, "along b": 1.9, "at 4° from [10−1]": 3.7}, "electron_density_of_states_mass_mₑ": 2.0, "effective_density_of_conduction_states_at_300_K_per_cm3": 7.2e+19, "distance_to_the_next_conduction_band_of_its_spin_eV": 0.09, "hole_mass_mₑ": 2.5, "hole_masses_by_direction_mₑ": {"at 21° from the normal to the ab plane": 1.1, "along b": 3.6, "along [10−1]": "over 50"}, "hole_density_of_states_mass_mₑ": 4.1, "effective_density_of_valence_states_at_300_K_per_cm3": 2.1e+20, "distance_to_the_next_valence_band_of_its_spin_eV": 1.79}, "ground_state": {"method": "r²SCAN+U", "program": "dft", "energy_above_hull_meV_per_atom": 1, "magnetic_order": "antiferromagnetic", "kind_of_order_is_decided_in_this_method": false}, "notes_on_the_results": {"notes": ["Holes: 1.08 mₑ at 21° from the normal to the ab plane, 3.60 along b and 1000 along [10−1], with a harmonic mean of 2.48. Their density-of-states mass, with all bands and valleys, is 4.10 mₑ. At the edge's own wavevector, the next band of its spin lies 2.03 eV lower. Among the states within 0.1 eV of the edge, that vertical distance falls to about 1.79 eV.", "The gap of these bands, 0.97 eV, is well under HSE06's, 2.29, but HSE06 can overstate the gaps of such compounds, so either may be the nearer.", "The magnetic cell is twice as large as the crystal's primitive cell. That folds the bands, so the next band can be the same one, brought from another wavevector.", "The remaining notes are on the crystal's structure and ground state.", "The crystal's relaxation began in space group R-3m with 14 atoms in the primitive cell, and didn't keep that symmetry.", "The magnetic order is undecided, since the lowest states are too close to rank with confidence.", "The gap depends on the order: in r²SCAN+U and on the same k-points, another state, with a net moment of 10.0 μB per formula unit, has a gap that is 0.43 eV narrower."]}, "run_times": {"this_property": ["r²SCAN+U single point with band energies, 5 runs (28 atoms, 160 k-points, spin-polarised): from 23 s (bands at 57 k-points) to 1.7 min (bands at 320 k-points) on 16 vCPUs (Intel Xeon), summing to 6.9 min.", "BoltzTraP2, band interpolation and Boltzmann transport (28 atoms, 8 bands, 569 irreducible k-points): 7 s on 4 vCPUs (Intel Xeon).", "Together these used 1.8 vCPU-hours."]}}